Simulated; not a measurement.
{"formula": "Ba4SnTeBr2", "space_group": "P2/m", "property": "Mössbauer parameters", "of": {"nucleus": "119Sn"}, "method": {"name": "r²SCAN+rVV10", "program": "dft", "known_error": "In our tests its isomer shifts missed 27 measured ones by 0.12 mm/s on average, and its splittings were typically a quarter off, and too large for tin(II)."}, "notes": ["The parameters are for atoms at rest. Velocities are for the γ ray of 23.87 keV. The splitting has the sign of eQVzz, for the excited level's tabulated quadrupole moment Q of −132 mb (Stone, IAEA, INDC(NDS)-0833, 2021).", "The isomer shift is against CaSnO₃ or SnO₂, from the density at the nucleus by a straight line that is fitted to the measured shifts of 27 sites. How well it ranks similar crystals hasn't been tested.", "Spin–orbit coupling is left out, which can move the gradients at and beside Sn and Te. In our tests it moved some heavy elements' by next to nothing, and Bi's in Bi₂Se₃ by over half."], "caution": "The crystal's structure or ground state is in some doubt; see the notes after the results.", "values": {"sites": {"Sn": {"isomer_shift_mm_per_s": 1.98, "quadrupole_splitting_mm_per_s": -0.33, "Vzz_1e21_V_per_m2": 3.82, "asymmetry": 0.57, "Vzz_axis": "at 68° to its shortest bond (to Ba)"}}}, "structure": {"cell": {"a": 8.17, "b": 5.001, "c": 8.676, "beta": 110.68}, "sites": [["Ba", "2m", 0.2409, 0, 0.7575], ["Ba", "2n", 0.2411, 0.5, 0.2396], ["Sn", "1a", 0, 0, 0], ["Te", "1f", 0, 0.5, 0.5], ["Br", "1e", 0.5, 0.5, 0], ["Br", "1g", 0.5, 0, 0.5]], "relaxed_in": "r²SCAN+rVV10", "starting_structure": "a calculated one from the Alexandria database"}, "ground_state": {"method": "r²SCAN+rVV10", "program": "dft", "energy_above_hull_meV_per_atom": 51, "magnetic_order": "none"}, "notes_on_the_results": {"notes": ["By Löwdin's projections, Sn's valence shell holds 1.38 s and 3.32 p electrons, of which the p orbital along the axis of Vzz holds 1.12 electrons, and the two across it 1.10 each on average. These counts move charge from anions to cations, so they compare only between sites with like neighbours, and to about 0.03 electron. In our tests an imbalance of under 0.2 electron followed the gradient poorly. In a few test crystals an s electron was worth about +3.6 mm/s of shift, and a p electron −0.4.", "The remaining notes are on the crystal's structure and ground state.", "The ground state's bands, in r²SCAN+rVV10, touch or overlap only slightly, and that functional can close a real gap."]}, "run_times": {"this_property": ["r²SCAN+rVV10 single point with electric field gradients, 2 runs (8 atoms): 29 s (588 k-points) and 59 s (1,120 k-points) on 16 vCPUs (Intel Xeon).", "r²SCAN+rVV10 single point (8 atoms, 270 k-points): 24 s on 16 vCPUs (Intel Xeon).", "Together these used 30 vCPU-minutes."]}}